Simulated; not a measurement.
{"formula": "NaFe2F6", "space_group": "P4_2nm", "property": "effective masses", "method": {"name": "r²SCAN+U without spin–orbit coupling or phonons, as the bare bands' conductivity masses, averaged over each edge's carriers at 300 K", "program": "The DFT code and BoltzTraP2 26.3.1"}, "notes": ["A carrier's mass is the harmonic mean over directions.", "The distance to the next band is the least at one k-point, among the states within 0.1 eV of the edge.", "A density-of-states mass is that of one band with both spins which would hold as many carriers.", "The moments are held in their order, which a real crystal may have lost at 300 K. Another order, even of nearly the same energy, can halve or double a heavy mass.", "Values are capped at 50 mₑ. A heavier mass is only rough, and the interpolation's noise can make it far too light.", "These masses can depend strongly on the U, and with the same U two codes differed by a quarter in one of our tests. Real carriers in such a crystal may hop as small polarons, which are left out.", "The remaining notes are on the crystal's structure and ground state.", "In our tests on five chlorides and bromides, the gap in r²SCAN with a U was up to 1.5 eV too narrow. We have tested no fluoride, whose gap may be several eV too narrow.", "r²SCAN+U can choose the wrong magnetic order, or give one to a crystal that really has none.", "With a U, an order of the d orbitals can distort a crystal far more than it really does."], "caution": "Some of these results are doubtful; see the notes after them.", "structure": {"cell": {"a": 4.818, "c": 9.644}, "sites": [["Na", "2a", 0, 0, 0], ["Fe", "2a", 0, 0, 0.3317], ["Fe", "2a", 0, 0, 0.6662], ["F", "4c", 0.1809, 0.1809, 0.5092], ["F", "4c", 0.2034, 0.2034, 0.8116], ["F", "4c", 0.2168, 0.2168, 0.1755]], "relaxed_in": "r²SCAN+U (U = 2.5 eV on Fe)", "starting_structure": "a guess, made by putting other elements into another crystal's structure, and relaxing or resizing it with learned potentials"}, "values": {"electron_mass_mₑ": "over 50", "electron_masses_by_direction_mₑ": {"in the ab plane": "over 50", "along c": "over 50"}, "electron_density_of_states_mass_mₑ": 19, "effective_density_of_conduction_states_at_300_K_per_cm3": 2e+21, "conduction_bottom_at": "Γ", "distance_to_the_next_conduction_band_of_its_spin_eV": 0.0, "distance_to_the_conduction_bottom_of_the_other_spin_eV": 2.61, "hole_mass_mₑ": "over 50", "hole_masses_by_direction_mₑ": {"in the ab plane": "over 50", "along c": "over 50"}, "hole_density_of_states_mass_mₑ": 25, "effective_density_of_valence_states_at_300_K_per_cm3": 3.1e+21, "valence_top_at": "Γ", "distance_to_the_next_valence_band_of_its_spin_eV": 0.0, "distance_to_the_valence_top_of_the_other_spin_eV": 1.92}, "ground_state": {"method": "r²SCAN+U", "program": "dft", "energy_above_hull_meV_per_atom": 2, "magnetic_order": "ferrimagnetic"}, "notes_on_the_results": {"notes": ["Electrons, whose edge lies at Γ: 160 mₑ in the ab plane and 61 along c, with a harmonic mean of 100. Their density-of-states mass, that of one band with both spins which would hold as many carriers as all their valleys do, is 18.8 mₑ. At the edge's own wavevector, the next band of its spin lies 0.07 eV higher. Among the states within 0.1 eV of the edge, that vertical distance falls to zero. The other spin's edge lies about 2.61 eV higher.", "Holes, whose edge lies at Γ: 220 mₑ in the ab plane and 63 along c, with a harmonic mean of 120. Their density-of-states mass, that of one band with both spins which would hold as many carriers as all their valleys do, is 24.9 mₑ. At the edge's own wavevector, the next band of its spin lies 0.07 eV lower. Among the states within 0.1 eV of the edge, that vertical distance falls to zero. The other spin's edge lies about 1.92 eV lower.", "The remaining notes are on the crystal's structure and ground state.", "The crystal's relaxation began in space group P4_2/mnm with 18 atoms in the primitive cell, and didn't keep that symmetry.", "Against the structure on which the magnetic orders were first compared, the lowest one's relaxation shifts atoms by up to 0.10 Å."], "on_the_method": {"known_error": "We have no test on magnets or on bands as narrow as its electrons' and holes', whose masses depend strongly on the functional and the U, and whose real carriers often hop as small polarons."}}, "run_times": {"this_property": ["r²SCAN+U single point with band energies, 4 runs (18 atoms, 192 k-points, spin-polarised): from 8 s (bands at 32 k-points) to 2.0 min (bands at 320 k-points) on 16 vCPUs, summing to 3.1 min.", "BoltzTraP2, band interpolation and Boltzmann transport (18 atoms, 8 bands, 38 irreducible k-points): 5 s on 4 vCPUs (Intel Xeon).", "Together these used 50 vCPU-minutes."]}}